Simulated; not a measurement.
{"formula": "ScCu8Au3", "space_group": "P3m1", "property": "optical response and colour of a metal", "method": {"name": "r²SCAN", "program": "dft", "known_error": "In our tests on 21 metals, its reflectance near 633 nm missed the measured one by 4 percentage points in the median, but by 19 to 28 in copper, TiN and AuAl₂, and in an earlier test by 38 in VN."}, "notes": ["The spectrum is that of independent particles, without local fields or spin–orbit coupling. The free electrons' damping isn't calculated, but taken as 0.1 eV. The transitions between bands are smeared by 0.1 eV, and their lifetimes, which would smooth peaks and dips, are left out.", "A reflectance is a flat surface's at normal incidence, and the colour is that of its mirror reflection in daylight. They and ε are means over polarisations. The film is free-standing and has that mean ε, and the sunlight is AM1.5G. The sphere is far smaller than the wavelength, and a value for a range is a mean over photon energy. The dip is the lowest clear local minimum from 390 to 750 nm, and its place is only rough.", "r²SCAN puts the filled d bands of Cu and Au too high, so any transitions from them begin too low, in a true metal by some tenths of an eV.", "The lowest plasmon is taken as the first energy at which ε₁ rises through zero with an ε₂ under 2, or under 5 if that zero is sharp."], "values": {"unscreened_plasma_energy_of_free_electrons_eV": 4.32, "least_unscreened_plasma_energy_over_polarisations_eV": 4.09, "polarisation_of_plasmon_and_onset": "along c", "lowest_plasmon_eV": null, "interband_onset_eV": null, "reflectance_percent": {"450 nm": 60, "550 nm": 57, "633 nm": 60, "650 nm": 61}, "permittivity_at_633_nm": {"ε1": -7.3, "ε2": 16}, "dip_in_reflectance": {"wavelength_nm": 550, "reflectance_percent": 57}, "interband_ε2": {"0.5 eV": 136, "0.75 eV": 86, "1 eV": 51, "1.25 eV": 31, "1.5 eV": 21, "2 eV": 16, "3 eV": 12, "5 eV": 5.5}, "plasmonic_quality_−ε1/ε2_at_633_nm": 0.45, "colour_CIELAB": {"L*": 81, "a*": 3, "b*": -2, "C*": 4}, "sunlight_absorbed_by_an_opaque_piece_percent": 31, "daylight_through_a_10_nm_film_percent": 26, "width_of_hyperbolic_range_eV": 0.0, "absorption_of_a_small_sphere_in_water_um2_per_um3": {"400 to 700 nm": 17, "700 to 1350 nm": 4.0}, "mean_interband_ε2_from_800_to_2500_nm": 59}, "structure": {"cell": {"a": 4.885, "c": 7.898}, "sites": [["Sc", "1a", 0, 0, 0], ["Cu", "1b", "1/3", "2/3", 0.0621], ["Cu", "1b", "1/3", "2/3", 0.5635], ["Cu", "3d", 0.1646, 0.8354, 0.3141], ["Cu", "3d", 0.5024, 0.4976, 0.8089], ["Au", "1a", 0, 0, 0.6304], ["Au", "1c", "2/3", "1/3", 0.118], ["Au", "1c", "2/3", "1/3", 0.4967]], "relaxed_in": "r²SCAN", "starting_structure": "a calculated one from the Alexandria database"}, "ground_state": {"method": "r²SCAN", "program": "dft", "energy_above_hull_meV_per_atom": 80, "magnetic_order": "none"}, "notes_on_the_results": {"notes": ["The free electrons' plasma energy is 4.32 eV (4.1 across c and 4.8 along c). The plasmon is given for light polarised along c, where the crystal conducts best. That polarisation's ε₁ first rises through zero at 7.75 eV, but with an ε₂ of 2.9 that is too damped to count as a plasmon. With such a loss a zero counts only if its width is under a fifth of its energy, and this one's width is 3.40 eV. That polarisation has no plasmon up to 23 eV.", "For light polarised along c, the ε₂ of the transitions between bands is already over 1 at 0.3 eV, the lowest energy that is looked at, so no onset is given.", "At 633 nm, by axis, ε is −4.8 + 16i across c and −12 + 17i along c. Depending on the polarisation, it reflects 57% across c and 68% along c, a contrast of 11 points.", "The absorption of a small sphere of it in water has no strong, clear peak between 0.5 and 5 eV, but rises to 92 μm² per μm³ by 5 eV. The sphere's plasmon needs ε₁ near −3.5 and a small ε₂.", "From 7.75 eV to 8 eV, the highest that is looked at, ε₁ is negative for one polarisation and positive for another. But to count as hyperbolic it has to be larger in size than ε₂ in both, and no such range is 0.05 eV wide. Within that stretch it comes nearest at 7.84 eV, where ε is −0.19 + 3.0i across c and 0.09 + 3.0i along c."]}, "run_times": {"this_property": ["r²SCAN single point with independent-particle optics (12 atoms, 450 k-points, 169 bands, k·p interpolation between the k-points): 4.0 min on 4 vCPUs (Intel Xeon)."]}}